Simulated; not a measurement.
{"formula": "SrNiScSe3", "space_group": "Cmcm", "property": "Bader charges", "method": {"name": "r²SCAN, with Bader's analysis of the density", "program": "our DFT code", "known_error": "In our tests on over 100 crystals, our DFT code's and VASP's mean charges of an element differed by 0.01 e in the median, and by about 0.3 e at most, in perchlorates, where our DFT code's match a calculation with all the electrons."}, "notes": ["Sites are numbered by element in the order of the structure's list, and are given only where an element's atoms differ by 0.05 e or more.", "A Bader charge is not an oxidation state: in a salt it's usually smaller, and in an alloy it also counts how the atoms share the space.", "Our own script averages the atoms' charges, and gives any maximum of the density on a bond between two like atoms of a non-metal or metalloid to those atoms.", "Electrons between the atoms, as in an electride, count as an atom's unless the density has a maximum there.", "The remaining notes are on the crystal's structure and ground state.", "Without a U, r²SCAN can turn an insulating sulfide or selenide with moments into a metal, as r²SCAN did GaV₄S₈ in our tests, though most such metals had no gap in HSE06 either.", "r²SCAN can give a metal moments that are too large, or that the real one lacks, and can choose the wrong order."], "caution": "The crystal's structure or ground state is in some doubt; see the notes after the results.", "values": {"mean_charges_e": {"Sr": 1.52, "Ni": 0.31, "Sc": 1.77, "Se": -1.2}, "charges_of_unlike_sites_e": {"Se1": -1.16, "Se2": -1.21}, "mean_basin_volumes_Å3": {"Sr": 18.9, "Ni": 13.7, "Sc": 10.8, "Se": 30.5}}, "structure": {"cell": {"a": 3.968, "b": 13.464, "c": 10.091}, "sites": [["Sr", "4c", 0, 0.2484, 0.25], ["Ni", "4c", 0, 0.5249, 0.25], ["Sc", "4a", 0, 0, 0], ["Se", "4c", 0, 0.9246, 0.25], ["Se", "8f", 0, 0.3672, 0.5612]], "relaxed_in": "r²SCAN", "starting_structure": "a calculated one from the Alexandria database"}, "ground_state": {"method": "r²SCAN", "program": "our DFT code", "energy_above_hull_meV_per_atom": 65, "magnetic_order": "antiferromagnetic"}, "notes_on_the_results": {"notes": ["The remaining notes are on the crystal's structure and ground state.", "In its magnetic order, a distortion strains the crystal by up to 1.3% and shifts atoms by up to 0.09 Å, which is averaged out in the structure that is given."]}, "run_times": {"this_property": ["Our DFT code, r²SCAN single point with Bader charges (24 atoms, 160 k-points, spin-polarised): 85 s on 16 vCPUs (AMD EPYC)."]}}